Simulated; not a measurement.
{"formula": "YbMgNiH4", "space_group": "P2_13", "property": "band gap under pressure", "method": {"name": "r²SCAN, from cells of slightly less and more volume with the shape and atoms relaxed, at 0 K", "program": "dft", "known_error": "In our tests of r²SCAN on nine mostly stiff crystals without moments, the gap's dE/d ln V was on average 1.0 eV from the measured one and its dE/dP 7 meV per GPa, though a soft crystal's error per GPa can be many times that."}, "notes": ["The slopes leave out spin–orbit coupling, which can change them.", "The remaining notes are on the crystal's structure and ground state.", "r²SCAN binds trivalent Yb too weakly, by about 0.6 eV for each Yb atom beyond its usual error, and divalent YbCl₂ by 0.4, in our tests against measurement.", "r²SCAN puts ytterbium's filled 4f states too high, so the real gap may be much wider than r²SCAN's.", "With spin–orbit coupling a gap in r²SCAN is usually too narrow, so it needn't be nearer the real one than the gap without."], "caution": "Some of these results are doubtful; see the notes after them.", "structure": {"cell": {"a": 6.608}, "sites": [["Yb", "4a", 0.3501, 0.3501, 0.3501], ["Mg", "4a", 0.6585, 0.6585, 0.6585], ["Ni", "4a", 0.0444, 0.0444, 0.0444], ["H", "4a", 0.9069, 0.9069, 0.9069], ["H", "12b", 0.0604, 0.5584, 0.2408]], "relaxed_in": "r²SCAN", "starting_structure": "a calculated one from the Materials Project"}, "values": {"gap_slope_with_pressure_meV_per_GPa": -15.8, "gap_slope_with_log_volume_eV": 0.83, "least_direct_gap_slope_with_log_volume_eV": 0.74, "hydrostatic_bulk_modulus_GPa": 52.9}, "ground_state": {"method": "r²SCAN", "program": "dft", "energy_above_hull_meV_per_atom": 24, "band_gap_eV": 0.72, "band_gap_with_spin_orbit_eV": 0.38, "magnetic_order": "none"}, "notes_on_the_results": {"notes": ["With 2% less and more volume (steps of 0.02 in ln V), and the shape and atoms relaxed, the pressure changes by +1.17 and −0.95 GPa, which is a bulk modulus of 52.9 GPa.", "The r²SCAN gap changes by −16 meV when squeezed and by +18 meV when stretched, so dE/d ln V is 0.83 eV and dE/dP is −15.8 meV per GPa.", "The least direct gap changes by −14 meV when squeezed and by +16 meV when stretched, so its dE/d ln V is 0.74 eV and its dE/dP is −14.0 meV per GPa.", "A slope of under 1 eV in the volume is within the method's error, so even its sign is unsure."]}, "run_times": {"this_property": ["r²SCAN relaxation in a fixed cell, 3 runs (28 atoms, 128 k-points): from 36 s (1 step) to 63 s (5 steps) on 16 vCPUs (AMD EPYC), summing to 2.4 min.", "r²SCAN single point with band energies, 3 runs (28 atoms, 5×5×5 k-mesh): from 15 s (bands at 19 k-points) to 20 s (bands at 32 k-points) on 16 vCPUs (AMD EPYC), summing to 51 s.", "Together these used 52 vCPU-minutes."]}}